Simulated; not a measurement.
{"title": "A matched pair for the selective deposition of Y₂O₃: Y(MeCp)₃, with BuSH as the inhibitor, on TiN(100) and on Si₃N₄", "precursor": "Y(MeCp)₃ [tris(methylcyclopentadienyl)yttrium]", "inhibitor": "BuSH [butanethiol]", "co-reactant": "H₂O [water]", "series": ["Selective deposition: each precursor, after BuSH [butanethiol], on two surfaces. The first is bare TiN(100), and the second is amorphous Si₃N₄ with 4.3 NH₂ and 4.3 NH per nm²"], "method": "Plane-wave PAW DFT, on periodic slabs. Learned potentials quenched any glass and proposed the poses and paths, and r²SCAN+rVV10 refined the lowest, so it gives the structures, bond lengths and charges. The other functionals' energies are single points on those structures, with hybrids only where the slab has a gap. A lower pose or path may exist, and only a few sorts of first reaction were searched. On a layer those were up to three sorts at what is left of the surface, and one attack on the inhibitor.", "known_errors": "Such calculations failed our test of whether they predict a measured selectivity. A kinetic rule, which we fixed beforehand, turned their energies into a call of growth on one surface, on the other, or with no selectivity. It was right for 22 of 50 published cases (44%), where always saying “no selectivity” is right for 25. Of the 25 selective cases it got 6 and had 3 backwards, and it called 9 of the other 25 selective. Where all the functionals agreed it was right for 19 of 38. On 24 further cases it got 11, as does that same guess. This tests the slabs, the energies and that rule together, and says nothing of any one energy's accuracy. The simpler comparisons of rates that are given here weren't tested themselves, and neither they nor the methods' agreement should be read as a forecast of whether or where a film grows. Each surface is one small, ideal patch, which is taken to stay as it is. A rate is that of the most reactive site that was found, however scarce, so a face with few such sites can seem as reactive as one with many. Steps, grain boundaries, dirt, later reactions, the precursor's decomposition in the gas and the growth of nuclei are left out, so a ratio of first steps' rates isn't a film's selectivity. This method's transition states missed our check against measurements: r²SCAN+rVV10 put 18 of 19, mostly of small molecules on silicon and metals, lower against the gas than experiments do, and was off by 0.38 eV on average (76% of their mean size, or 3.7 decades in a rate at 250 °C), and rev-vdW-DF2 by 0.30 eV (59%). A second check judged r²SCAN+rVV10's mean errors by pass marks that we fixed beforehand. Its measurements are mostly of small molecules, and its desorptions mostly of weakly bound ones, near 200 K. The 55 free-energy barriers to desorption from metals were 22% off, mostly too high, which passes, but is no better than guessing one value for all (rev-vdW-DF2 was 30% off, mostly too low, and misses). Without Au and Ag r²SCAN+rVV10's error is 32%, which would miss. The 31 on bare oxides and graphite were 18% off, which passes (rev-vdW-DF2 was 29% off, and misses). The 20 prefactors of desorption were 1.5 decades off, mostly too high, which only just passes, but is no better than guessing one value for all. The 16 free-energy barriers to a first reaction on metals were 26% off, mostly too low, which misses (rev-vdW-DF2 was 26% off, mostly too low, and misses). The 14 free-energy barriers to a layer's decomposition on metals were 51% off, mostly too high, which misses, and is no better than guessing one value for all (rev-vdW-DF2 was 50% off, and misses). The worst was four times too high, in a perfect layer that left its fragments no free site, and 3 more layers gave no value. The 10 chances that a precursor reacts at a collision were 4.2 decades off, too high in 8, which misses, and is no better than guessing one value for all (rev-vdW-DF2 was 4.0 decades off, too high in 8, and misses). About half of those references are our estimates from the dose that saturates a face, whereas the calculation is for its best site. The 12 chances that H₂ or CH₄ reacts at a collision with a metal were 1.6 decades off, too high in 12, which passes (rev-vdW-DF2 was 1.0 decades off, too high in 10, and passes). The 43 full layers' densities were 27% off, which misses. On metals the outcome was right for 42 of 43 molecules that react on heating, and 18 of 27 that leave whole, which misses. Another 5 of its slowest cases hadn't ended. No rate was checked for a precursor of Mo, Ru or Hf, on a native oxide, or for any precursor on a layer. The Si₃N₄ slab isn't in its lowest form. The values here count from the slab as it was prepared, unless they say otherwise.", "definitions": "Energies are electronic ones, in eV, with no zero-point term. A binding energy, a top and a reaction energy count from the surface and the molecule apart, and are negative where they lie lower. A reaction's top is its highest saddle, or what stands in for one, and its products may lie higher still. Its barrier is that top above the whole molecule's bound state, as it's given. No barrier was searched between that state and the gas or a path's start, so the desorption barrier is taken as the binding's size. A reaction's values are those of the site where its path was followed, and its product may lie lower at another. A table of the fastest reaction's rates takes each method's own fastest at each temperature. But on a layer each reaction's way in from the gas was followed too, and gives the top where it's the harder step. A layer's loss counts from the intact layer, with any co-reactant apart. It's that of one of the better-held molecules, so a weaker one may go sooner, and the last ones later. A method that has no value for it is given r²SCAN+rVV10's in the fates. Those and the uptakes are a freshly dosed layer's, before any co-reactant. A star marks what is bound to the surface, and ·H a molecule or ligand that has taken up a hydrogen.", "rates": {"about": "Rates are by transition-state theory, from each named method's energies on r²SCAN+rVV10's structures, with a value for each temperature. The spread is the range of the methods' logarithms. rev-vdW-DF2 and optB88-vdW are close kin, so their agreement shows little. Gases are ideal, with their translation, rigid rotation, symmetry number and spin. Calculated vibrations are r²SCAN+rVV10's harmonic ones, of the whole molecule and of the surface's light atoms that it engages. A small imaginary one counts as real, and any under 50 cm⁻¹ is raised to that. Estimated vibrations come from a rule of ours, which turns a gas's rigid motions into soft vibrations and is fitted to calculated ones, so their prefactors are only typical ones. On 919 calculated states, most of them outside that fit, it misses the free energy's thermal part by 12% on average (about 13-fold in a rate at 280 °C), and by far more with bulky ligands, so it's shifted to match a like calculated state where there is one. For a bulky precursor that is bonded or reacting on an insulator's layer, that shift instead comes from fits of ours to how tightly its structure is held, made on about 4,000 calculated states. With each face left out in turn, they miss those states' thermal part by 5% on average (about threefold in a rate at 250 °C). They're less sure in the most crowded states, and at a top that is no saddle. On a conductor's layer the same fits are used, and are less sure, since they were made on insulators. They're corrected there by half of their mean miss on the clean face, for that precursor or else for others. Every site is taken to cover 0.2 nm², to match the calculated one, to ignore its neighbours and to trap each molecule that strikes it while it's empty. Desorption follows from that by detailed balance. “At once” marks a constant over kT/h, about 10¹³ s⁻¹, where this theory fails and no spread is given. A reaction's rate is how fast an unreacted site is converted for good, if that were its only reaction. A product can fall back until its by-product leaves, or until a further step uses it up, which is assumed to take a second. Only the time that a site spends unreacted is counted, so a rate can exceed that step's. A layer's group that leaves as a molecule counts as lost only once it's in the gas. An H atom that splits off an arriving molecule on a metal is assumed not to return. The rate includes the wait for a molecule, so it can't exceed the collisions, and methods that all reach that limit may still differ on the barrier. Tunnelling, other conformers and a weakly bound molecule's free gliding are left out, so the spread isn't the whole error. These are single steps on an ideal face, and not rates of growth.", "celsius": [150, 250, 350], "pressures_Pa": {"precursor": 10, "inhibitor": 100, "co-reactant": 100}}, "surfaces": {"TiN(100)": {"is": "bare TiN(100)", "work_function_eV": {"r²SCAN+rVV10": 2.79}}, "Si₃N₄": {"is": "amorphous Si₃N₄ with 4.3 NH₂ and 4.3 NH per nm²", "note": "This is one patch of 1.2 nm² of one glass, whose sites differ from each other and from other patches'. Its top has tetrahedra that share an edge, which may be unusually reactive.", "its_form_here": "These are the values of another form of the surface, 0.02 eV below the prepared one in r²SCAN+rVV10, to which it relaxed once a molecule was taken off.", "slab's_band_edges_from_the_vacuum_eV": {"r²SCAN+rVV10": {"highest_filled": -4.76, "lowest_empty": -0.85}, "HSE06-D3(BJ)": {"highest_filled": -5.39, "lowest_empty": -0.78}}}}, "precursor_on_the_clean_surfaces": {"TiN(100)": {"whole_molecule": {"held_by": "no bond or hydrogen bond, going by distances", "shortest_distances_Å": {"its C to the face's Ti": 2.69}, "its_most_stretched_bond": "Y–C, by 3%", "bader_charge_of_the_bound_molecule_e": -0.08, "binding_energy_eV": {"r²SCAN+rVV10": -1.13, "rev-vdW-DF2": -0.92, "optB88-vdW": -1.16, "spread": "0.24 eV (21%)"}, "vibrations": "calculated", "desorption": {"log10_prefactor_per_second_at_250_C": 18.0, "log10_rate_constant_per_second": {"r²SCAN+rVV10": [5.5, 7.9, 9.5], "rev-vdW-DF2": [8.0, 10.0, 11.2], "optB88-vdW": [5.1, 7.6, 9.2], "spread": [2.9, 2.4, 2.0]}}}, "fastest_reaction_by_r²SCAN+rVV10_at_250_C": {"equation": "Y(MeCp)₃ → C₁₈H₂₀Y* + H*, by C–H scission, on the face's metal atoms", "doubts": ["Some of these results are doubtful; see the notes after them."], "sort": "scission of one of its C–H bonds on the face's metal atoms", "lengths_at_its_top_Å": {"C–H, parting": 1.46}, "bader_charge_of_the_gas's_atoms_at_its_end_e": -1.18, "reaction_energy_eV": {"r²SCAN+rVV10": -1.3, "rev-vdW-DF2": -0.81, "optB88-vdW": -1.23, "spread": "0.49 eV (38%)"}, "vibrations": "calculated", "log10_prefactor_per_second_at_250_C": 13.1, "notes_on_the_results": {"doubts": ["By r²SCAN+rVV10 at 250 °C its H could return within a second, so its rate holds only if that H is carried off."]}}, "other_reactions": [{"equation": "Y(MeCp)₃ → Y(MeCp)₂* + MeCp*", "doubts": ["Some of these results are doubtful; see the notes after them."], "r²SCAN+rVV10": {"reaction_energy_eV": -1.44}, "notes_on_the_results": {"doubts": ["At 250 °C its product mostly falls back.", "One of its bonds parts where no saddle was located, so its saddle is that of another stage.", "On its path the molecule comes near its periodic image, so the values include that contact."]}}, {"equation": "Y(MeCp)₃ → C₁₈H₂₀Y* + H*, by C–H scission, with the H going to the face's N", "r²SCAN+rVV10": {"reaction_energy_eV": -0.34}, "notes_on_the_results": {"doubts": ["At 250 °C its product mostly falls back."]}}]}, "Si₃N₄": {"whole_molecule": {"held_by": "1 bond between its Y and the face's N", "shortest_distances_Å": {"its Y to the face's N": 2.56}, "its_most_stretched_bond": "Y–C, by 5%", "bader_charge_of_the_bound_molecule_e": -0.04, "binding_energy_eV": {"r²SCAN+rVV10": -1.46, "rev-vdW-DF2": -1.32, "optB88-vdW": -1.72, "HSE06-D3(BJ)": -1.6, "ωB97M-V": -1.63, "spread": "0.40 eV (27%)"}, "vibrations": "calculated", "desorption": {"log10_prefactor_per_second_at_250_C": 19.4, "log10_rate_constant_per_second": {"r²SCAN+rVV10": [3.3, 6.4, 8.5], "rev-vdW-DF2": [5.0, 7.7, 9.6], "optB88-vdW": [0.2, 3.9, 6.3], "HSE06-D3(BJ)": [1.7, 5.1, 7.4], "ωB97M-V": [1.3, 4.8, 7.1], "spread": [4.8, 3.8, 3.3]}}}, "fastest_reaction_by_r²SCAN+rVV10_at_250_C": {"equation": "N–H* + Y(MeCp)₃ → N–Y(MeCp)₂* + MeCpH", "sort": "exchange of its MeCp with the face's N–H", "lengths_at_its_top_Å": {"N–H, parting": 1.52, "H–C, forming": 1.3, "Y–N, forming": 2.36}, "reaction_energy_with_the_by_product_in_the_gas_eV": {"r²SCAN+rVV10": 0.09, "rev-vdW-DF2": 0.07, "optB88-vdW": -0.18, "HSE06-D3(BJ)": -0.16, "ωB97M-V": -0.02, "spread": "0.27 eV"}, "the_same_with_the_product_settled_to_a_lower_form_which_the_rates_do_not_use_eV": {"r²SCAN+rVV10": -0.02, "rev-vdW-DF2": -0.02, "optB88-vdW": -0.3, "HSE06-D3(BJ)": -0.25, "ωB97M-V": -0.15, "spread": "0.28 eV"}, "desorption_barrier_of_the_by_product_eV": {"r²SCAN+rVV10": 0.86, "rev-vdW-DF2": 0.77, "optB88-vdW": 0.97, "HSE06-D3(BJ)": 0.8, "ωB97M-V": 0.89, "spread": "0.20 eV (23%)"}, "vibrations": "calculated", "log10_prefactor_per_second_at_250_C": 13.1}}}, "inhibitor_on_the_clean_surfaces": {"TiN(100)": {"whole_molecule": {"held_by": "1 bond between its S and the face's Ti", "shortest_distances_Å": {"its S to the face's Ti": 2.68}, "bader_charge_of_the_bound_molecule_e": -0.04, "binding_energy_eV": {"r²SCAN+rVV10": -1.06, "rev-vdW-DF2": -0.93, "optB88-vdW": -1.07, "spread": "0.14 eV (13%)"}, "vibrations": "calculated", "desorption": {"log10_prefactor_per_second_at_250_C": 17.6, "log10_rate_constant_per_second": {"r²SCAN+rVV10": [6.0, 8.3, 9.8], "rev-vdW-DF2": [7.6, 9.6, 10.8], "optB88-vdW": [5.9, 8.2, 9.7], "spread": [1.7, 1.4, 1.1]}}}, "fastest_reaction_by_r²SCAN+rVV10_at_250_C": {"equation": "BuSH → SBu* + H*, by S–H scission, with the H going to the face's N", "doubts": ["Some of these results are doubtful; see the notes after them."], "sort": "scission of its S–H bond at the face's N", "lengths_at_its_top_Å": {"S–H, parting": 1.55, "H–N, forming": 1.45}, "bader_charge_of_the_gas's_atoms_at_its_end_e": -0.27, "vibrations": "calculated and estimated", "log10_prefactor_per_second_at_250_C": 13.4, "notes_on_the_results": {"doubts": ["By r²SCAN+rVV10 at 250 °C its H could return within a second, so its rate holds only if that H is carried off."]}}, "other_reactions": [{"equation": "BuSH → SBu* + H*, by S–H scission, on the face's metal atoms"}, {"equation": "BuSH → SH* + C₄H₉*"}]}, "Si₃N₄": {"whole_molecule": {"held_by": "1 hydrogen bond between its H and the face's N and 1 hydrogen bond between its S and the face's H", "shortest_distances_Å": {"its H to the face's N": 2.03, "its S to the face's H": 2.5}, "bader_charge_of_the_bound_molecule_e": -0.04, "binding_energy_eV": {"r²SCAN+rVV10": -0.77, "rev-vdW-DF2": -0.71, "optB88-vdW": -0.87, "HSE06-D3(BJ)": -0.88, "ωB97M-V": -0.77, "spread": "0.17 eV (22%)"}, "vibrations": "calculated", "desorption": {"log10_prefactor_per_second_at_250_C": 17.4, "log10_rate_constant_per_second": {"r²SCAN+rVV10": [9.4, 10.9, 11.9], "rev-vdW-DF2": [10.1, 11.5, 12.4], "optB88-vdW": [8.2, 9.9, 11.1], "HSE06-D3(BJ)": [8.0, 9.8, 11.0], "ωB97M-V": [9.4, 10.9, 11.9], "spread": [2.1, 1.7, 1.4]}}}, "fastest_reaction_by_r²SCAN+rVV10_at_250_C": {"equation": "NH₂* + BuSH → SBu* + NH₃", "sort": "condensation of its S–H with the face's N–H group", "lengths_at_its_top_Å": {"S–H, parting": 2.42, "H–N, forming": 1.02, "Si–S, forming": 2.84}, "reaction_energy_with_the_by_product_in_the_gas_eV": {"r²SCAN+rVV10": -0.19, "rev-vdW-DF2": -0.22, "optB88-vdW": -0.29, "HSE06-D3(BJ)": -0.34, "ωB97M-V": -0.2, "spread": "0.15 eV (79%)"}, "the_same_with_the_product_settled_to_a_lower_form_which_the_rates_do_not_use_eV": {"r²SCAN+rVV10": -0.32, "rev-vdW-DF2": -0.33, "optB88-vdW": -0.42, "HSE06-D3(BJ)": -0.46, "ωB97M-V": -0.36, "spread": "0.14 eV (44%)"}, "desorption_barrier_of_the_by_product_eV": {"r²SCAN+rVV10": 0.54, "rev-vdW-DF2": 0.51, "optB88-vdW": 0.57, "HSE06-D3(BJ)": 0.56, "ωB97M-V": 0.55, "spread": "0.06 eV (11%)"}, "vibrations": "calculated", "log10_prefactor_per_second_at_250_C": 11.6}, "other_reactions": [{"equation": "BuSH → SBu* + H*, by S–H scission, opening one of the face's Si–N bonds", "notes_on_the_results": {"doubts": ["At 250 °C its product mostly falls back."]}}]}}, "inhibitor_layers": {"TiN(100)": {"form": "a layer of C₄H₉S from BuSH, held by S–Ti bonds (BuSH → C₄H₉S* + ½ H₂)", "doubts": ["Some of these results are doubtful; see the notes after them."], "molecules_in_the_cell": 10, "molecules_per_nm2": 5.6, "height_Å": 7.6, "bonds_to_the_face": {"S–Ti": {"for_each_molecule": 1.8, "mean_Å": 2.59}}, "share_of_the_face_hidden_from_above": 1.0, "widest_opening_from_above_Å": 0.1, "widest_opening_with_one_missing_Å": 0.3, "energy_of_adding_the_first_eV": {"r²SCAN+rVV10": -1.57, "rev-vdW-DF2": -1.33, "optB88-vdW": -1.49, "spread": "0.24 eV (15%)"}, "loss_by_heat": {"equation": "C₄H₉S* → C₄H₉* + S*", "doubts": ["Like thiolates on this face pass their alkyl to a neighbour's S, over far lower tops. No such path was calculated here, so the layer may go sooner than this.", "Some of these results are doubtful; see the notes after them."], "reaction_energy_eV": {"r²SCAN+rVV10": 2.25, "rev-vdW-DF2": 2.47, "optB88-vdW": 2.38, "spread": "0.22 eV (10%)"}, "vibrations": "calculated and estimated", "notes_on_the_results": {"doubts": ["By r²SCAN+rVV10 at 250 °C its product mostly falls back, so its rate of crossing is an upper limit on its decomposing by this path.", "A stretch of its way has no located saddle, and a higher one may lie there.", "In C₄H₉S* → C₄H₉* + S* nothing was followed to the gas. Its products lie where the path ended, which may be far above their lowest places. So the molecule may decompose nearly as fast as it crosses that top.", "The layer is crowded, in that its weakest molecule gains up to 0.6 eV less than a lone one in r²SCAN+rVV10. Any one molecule's loss can relieve that, so a fast loss may only thin the layer."]}}, "loss_by_H₂O": {"equation": "C₄H₉S* + H₂O → BuSH + OH*", "doubts": ["Some of these results are doubtful; see the notes after them."], "reaction_energy_with_the_by_product_in_the_gas_eV": {"r²SCAN+rVV10": 0.36, "rev-vdW-DF2": 0.4, "optB88-vdW": 0.53, "spread": "0.17 eV (47%)"}, "vibrations": "calculated", "log10_rate_per_molecule_per_second": {"r²SCAN+rVV10": [4.9], "rev-vdW-DF2": [4.6, 4.9, 4.6], "optB88-vdW": [3.1, 4.0, 4.5]}, "notes_on_the_results": {"doubts": ["This is of H₂O's binding. The face has rearranged under the bound molecule, in that 1 of its Ti–S bonds parted. The binding includes that, and no barrier to it was searched for.", "The layer is crowded, in that its weakest molecule gains up to 0.6 eV less than a lone one in r²SCAN+rVV10. Any one molecule's loss can relieve that, so a fast loss may only thin the layer."]}}, "notes_on_the_results": {"doubts": ["The program warned of the cell with 8 molecules (density in vacuum).", "The program warned of the cell with 10 molecules (density in vacuum).", "The program warned of the cell with 11 molecules (density in vacuum)."]}}, "Si₃N₄": {"height_Å": 4.0, "bonds_to_the_face": {"S–Si": {"for_each_molecule": 1.0, "mean_Å": 2.16}}, "share_of_the_face_hidden_from_above": 0.75, "widest_opening_with_one_missing_Å": 5.9, "face's_protons_left_in_the_cell": {"N–H": 9}, "energy_of_adding_the_first_eV": {"r²SCAN+rVV10": -0.42, "rev-vdW-DF2": -0.42, "optB88-vdW": -0.54, "HSE06-D3(BJ)": -0.61, "ωB97M-V": -0.45, "spread": "0.19 eV (45%)"}, "notes_on_the_results": {"doubts": ["By r²SCAN+rVV10 this form wouldn't be taken up in 100 s at 100 Pa and then stay for a second, between 100 and 300 °C, so the layer may not form."]}}}, "precursor_on_a_full_layer": {"TiN(100)": {"cell": "1.78 nm², with 300 atoms in the slab and its layer, 2×2 k-points and a cutoff of 510 eV", "not_searched": ["The clean face's reaction Y(MeCp)₃ → C₁₈H₂₀Y* + H*, by C–H scission, with the H going to the face's N wasn't searched here."], "whole_molecule": {"held_by": "no bond or hydrogen bond, going by distances", "shortest_distances_Å": {"its Y to an inhibitor's H": 2.78}, "height_of_its_Y_above_the_undisturbed_layer's_highest_heavy_atom_Å": 3.5, "bader_charge_of_the_bound_molecule_e": 0.01, "binding_energy_eV": {"r²SCAN+rVV10": -0.58, "rev-vdW-DF2": -0.48, "optB88-vdW": -0.76, "spread": "0.28 eV (48%)"}, "vibrations": "estimated", "desorption": {"log10_rate_constant_per_second": {"r²SCAN+rVV10": [12.7, "at once", "at once"], "rev-vdW-DF2": ["at once", "at once", "at once"], "optB88-vdW": [10.5, 12.0, 13.0]}}}, "notes_on_the_results": {"doubts": ["The search met a form of the layer that lies 0.61 eV below the one that it was given, and its energies count from that."]}}, "Si₃N₄": "It wasn't calculated, since this layer isn't shown to stay at any of these temperatures, by any of the methods."}, "precursor_on_a_layer_with_one_molecule_missing": {"TiN(100)": {"cell": "1.78 nm², with 286 atoms in the slab and its layer, 2×2 k-points and a cutoff of 510 eV", "not_searched": ["The clean face's reaction Y(MeCp)₃ → C₁₈H₂₀Y* + H*, by C–H scission, with the H going to the face's N wasn't searched here.", "The products of scission of one of its C–H bonds on the face's metal atoms didn't keep their bonds as DFT relaxed them."], "whole_molecule": {"held_by": "no bond or hydrogen bond, going by distances", "shortest_distances_Å": {"its H to an inhibitor's H": 2.24}, "height_of_its_Y_above_the_undisturbed_layer's_highest_heavy_atom_Å": 3.8, "bader_charge_of_the_bound_molecule_e": 0.01, "binding_energy_eV": {"r²SCAN+rVV10": -0.66, "rev-vdW-DF2": -0.57, "optB88-vdW": -0.9, "spread": "0.33 eV (50%)"}, "vibrations": "estimated", "desorption": {"log10_prefactor_per_second_at_250_C": 18.2, "log10_rate_constant_per_second": {"r²SCAN+rVV10": [11.7, 12.9, "at once"], "rev-vdW-DF2": [12.7, "at once", "at once"], "optB88-vdW": [8.9, 10.7, 11.9], "spread": [3.8, null, null]}}}, "notes_on_the_results": {"doubts": ["The search met a form of the layer that lies 0.19 eV below the one that it was given, and its energies count from that."]}}, "Si₃N₄": "It wasn't calculated, since this layer isn't shown to stay at any of these temperatures, by any of the methods."}, "comparison": {"about": "These are calculated steps on ideal slabs, and no forecast of whether or where a film grows, even where the methods agree. A rule that we built on such steps called 22 of 50 published cases of selective deposition rightly (44%), where always saying “no selectivity” gets 25. What follows comes from the same states as the rates above. The precursor's uptake is how often an empty site gains it for at least a second. Where the bound molecule stays that long, every collision is assumed to count, less any that a calculated saddle before that state turns back. Otherwise it's the collisions times the chance of its likeliest reaction that leaves its central atom there. It has a range where a product can fall back or carry that atom off, or where the whole molecule, if it ignored its neighbours, would fill most sites but leaves within a second, as the further step that uses that state up takes a second or no time. Where r²SCAN+rVV10 has a by-product leave within that second, its calculated exit is the further step, and gives no range. By our own criterion the inhibitor stays where a lone molecule takes the layer's form within 100 s at 100 Pa, and then can't return to the gas within a second. A form that loses an H to a metal, or an acidic one to a bare metallic nitride's N or a metal's adsorbed O (whose hop to the metal is assumed), stays instead unless it's over 0.2 eV uphill in free energy, with that H adsorbed or gone as H₂ at 0.1 Pa, and always where we lack the H's energy. The layer is then taken to be complete, unless heat removes one of its molecules, or takes one over the top of a scission on a metal (other than a β hydrogen's), within a second, which may only thin it, and the precursor then has no rate. Nor has it where a form that wouldn't last crosses such a top, or loses one of two fragments other than H, sooner than it returns to the gas. Otherwise, where no form stays the surface is taken to be clean, though a few molecules may still break there, and where only another form does, whose layer wasn't calculated, the precursor has no rate. A layer is full by our own cut-off on what a further molecule gains, and a missing molecule's site is as it was before the inhibitor came. Further bonds, cross-links and reactions of a molecule's leftover ligands are left out, and only a few sorts of loss were searched. A form that has given off a by-product is assumed not to return, though on a hydroxylated oxide it might, by taking a neighbouring OH's proton.", "the_inhibitor's_fate": {"TiN(100)": {"note": "These leave out a possible way of decomposing, which wasn't searched.", "r²SCAN+rVV10": ["stays", "stays", "stays"], "rev-vdW-DF2": ["stays", "stays", "stays"], "optB88-vdW": ["stays", "stays", "stays"]}, "Si₃N₄": {"r²SCAN+rVV10": ["reacts too slowly to stay", "reacts too slowly to stay", "reacts too slowly to stay"], "rev-vdW-DF2": ["reacts too slowly to stay", "reacts too slowly to stay", "reacts too slowly to stay"], "optB88-vdW": ["reacts too slowly to stay", "reacts too slowly to stay", "reacts too slowly to stay"], "HSE06-D3(BJ)": ["reacts too slowly to stay", "reacts too slowly to stay", "reacts too slowly to stay"], "ωB97M-V": ["reacts too slowly to stay", "reacts too slowly to stay", "reacts too slowly to stay"]}}, "log10_of_the_precursor's_uptake_on_TiN(100)_over_that_on_Si₃N₄": {"without the inhibitor": {"r²SCAN+rVV10": ["-2.7 to 3.0", "0.3 to 2.9", "0.5 to 2.4"], "rev-vdW-DF2": ["-2.8 to 1.5", "-2.0 to 1.3", "-1.4 to 1.1"], "optB88-vdW": ["-3.1 to 0.1", "-2.7 to 0.4", "-2.1 to 0.5"], "spread": [2.9, 3.0, 2.6]}}, "at_250_C": {"the inhibitor": "By r²SCAN+rVV10, on TiN(100) the inhibitor stays, and on Si₃N₄ it reacts too slowly to stay. On TiN(100) the layer's form lasts only if the H that it loses is carried off. On TiN(100) H₂O removes a better-held molecule of the layer in about 10^-5 s (C₄H₉S* + H₂O → BuSH + OH*, +0.4 eV), which may only thin it, as it's crowded. What that leaves can differ from the calculated gap. On TiN(100) the layer may decompose far sooner than calculated, by a scission that wasn't searched. On Si₃N₄ the inhibitor would react in about 10^4.7 s, so a longer dose or a slightly lower barrier would leave some of it.", "without the inhibitor": "By r²SCAN+rVV10, on TiN(100) the precursor is taken up by reacting (Y(MeCp)₃ → C₁₈H₂₀Y* + H*, by C–H scission, on the face's metal atoms), at about 10^1 s⁻¹, or at about 10^3 s⁻¹ if the product of another path (Y(MeCp)₃ → Y(MeCp)₂* + MeCp*), which can fall back, is used up at once. On TiN(100) that holds only if the H that it loses doesn't return. On Si₃N₄ the precursor is taken up by reacting (N–H* + Y(MeCp)₃ → N–Y(MeCp)₂* + MeCpH), at about 10^0 s⁻¹. Its calculated uptake is left undecided between the two by all 3 methods. It's over 1 s⁻¹ on both by r²SCAN+rVV10 and optB88-vdW."}}, "run_times": {"about": "Measured hours of all the calculations that this pair draws on, most of which other records share. A card is a GPU.", "programs": ["dft", "dft", "PET-MAD-S 1.6.0", "simple-dftd3 1.7"], "r²SCAN+rVV10": {"core_hours": 2801.25}, "rev-vdW-DF2": {"core_hours": 180.85}, "optB88-vdW": {"core_hours": 227.44}, "HSE06-D3(BJ)": {"core_hours": 6.53, "card_hours": 0.07}, "ωB97M-V": {"core_hours": 33.37, "card_hours": 0.12}, "searches, and other runs": {"core_hours": 1293.84, "card_hours": 0.22}}}